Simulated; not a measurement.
{"material": "HfO2 with Mg on 6.25% of the cation sites and compensating vacancies on 3.12% of the O sites, as a (001) film at +2% biaxial strain", "series": ["HfO2 with n Mg on cation sites and n anion vacancies, in a cell of 32 formula units, as a (001) film at +2% strain: the number n changes", "Fluorite oxides with 2 Mg on cation sites and 2 anion vacancies, in a cell of 32 formula units, as a (001) film at +2% strain: the host changes", "HfO2 with 2 X on cation sites and 2 anion vacancies, in a cell of 32 formula units, as a (001) film at +2% strain: the element X changes", "HfO2 with 2 Mg on cation sites and 2 anion vacancies, in a cell of 32 formula units, as a (001) film: the strain changes"], "method": "Plane-wave PAW DFT in our DFT code, with static nuclei, in a neutral periodic cell of 32 formula units, Hf30Mg2O62. Structures were searched with the learned potential PET-MAD, which also proposed the steps, and relaxed on r²SCAN+rVV10's forces at the k-point (¼, ¼, ¼). Values in r²SCAN, PBEsol and LDA are each relaxed again in that functional, on its own lattice, and HSE06's are single points on the r²SCAN+rVV10 structures. Energies, gaps and charges are taken on four k-points that include Γ, after a search for lower electronic states, which also tries spin in the main method, and in the others if the gap is narrow. A gap is between the last filled and the first empty level there, a defect's included. The smooth cutoff is centred at 570 eV, or 510 eV in HSE06. The film is a bulk cell with no surfaces, whose plane is held at this strain from the same composition's stress-free polar phase (positive is tensile). It can stretch and shear out of that plane. The polar phase's long axis is a, its polar and spacer layers alternate along b, and its polar axis is c. Space groups are those of the pure oxides. The starting state was tested for a plateau by relaxing its atoms further, towards 0.001 eV/Å, and then its cell if they moved, and any fall of over 0.5 meV per formula unit was kept. The reversed states and any minimum on a route weren't tested so. The cations are in one fixed quasi-random arrangement. Coordinations are Hoppe's effective ones, with their weighted bond lengths. The dopants' and vacancies' sites aren't searched again in the reversed state, so it can differ in energy. Uniform reversal is a climbing elastic band on which the rows of anions along c are held in step, as is the ions' net shift along a and b. The atoms are otherwise free. A barrier is its top over the starting state. That top wasn't tested for a second unstable direction, so a lower way may lie beside it. The polarisation is half the charge that a reversal moves along c, by Berry phases. Those phases, and the images' and the reversed state's energies, are at (¼, ¼, ¼). The steepest slope is the field along c at which the band's own path would run downhill throughout. Nothing is relaxed in a field, so it only estimates the intrinsic coercive field. Real films switch by nuclei and moving walls, at lower fields. The free path holds no atoms, and its barrier depends on the cell's size. It was searched with PET-MAD, on which its way between the saddles rests. The other methods have only the saddle that is highest in the main one.", "known_errors": ["The checks against measurements give mean differences, for r²SCAN+rVV10 unless another method is named. Our marks were set beforehand. A value's is in brackets, and changes between compositions or stresses have to be within 50% of their size, with 80% going the right way.", "The polarisation by the tetragonal route, against spontaneous ones inferred from Y-doped HfO2 films: 12% off on 3 values (mark 20%). This met our marks.", "That polarisation, against √3 times the remanent one of (111) HfO2 films with Ce, Y or Zr: 2.1 times as large on 5 values (mark 20%); the changes are 46% off; 2 of 2 go the right way. This missed our marks. A remanent value counts only the part of a film that is polar and switches.", "The steepest slope of a uniform reversal's energy against its polarisation, on the route where it's least, against the coercive fields along c of (111) HfO2 films with Ce, Y or Zr: 7.7 times as large on 5 values (mark 50%). This missed our marks. Films switch by nuclei and moving walls.", "Barriers have no measured values. Other dopants weren't checked, nor the effects of vacancies or strain.", "VASP's r²SCAN+rVV10 differs by 4% on 22 barriers (of 74 meV per formula unit on average).", "In undoped crystals, on 24 barriers (of 106 meV per formula unit on average), the differences from the RPA are 5% for r²SCAN+rVV10, 7% for r²SCAN, 5% for PBEsol, 9% for LDA and 12% for HSE06.", "The free path is searched twice, the second time harder, and the lower sound one is kept. ", "Our DFT code warns that the Berry phases' mesh is coarse, but 2×2×4 k-points changed 15 polarisations by 0.3% at most.", "Another quasi-random arrangement of the dopants changed 48 uniform barriers by 11% on average, and 37 meV per formula unit at most."], "doubts": ["Some of these results are doubtful; see the notes after them."], "starting_state": {"r²SCAN+rVV10": {"a_b_c_A": [5.308, 5.124, 5.003], "angles_deg": [90.4, 90.2, 90.0], "volume_per_cation_site_A3": 34.02, "by_element": {"Mg": {"coordination": 4.9, "bond_A": 2.084, "bader_charge_e": 1.77}, "Hf": {"coordination": 6.5, "bond_A": 2.137, "bader_charge_e": 2.73}, "O": {"coordination": 3.3, "bond_A": 2.134, "bader_charge_e": -1.38}}, "mean_anion_shifts_from_fluorite_A": {"tetragonal_along_a": 0.338, "polar_along_c": 0.233, "antipolar_along_c": 0.25}, "mean_stress_in_the_plane_GPa": 8.3}, "gap_eV": {"r²SCAN+rVV10": 4.27, "HSE06": 5.41}}, "uniform_reversal": {"by the tetragonal structure": {"motion": "The threefold oxygens go back through their fluorite sites, and the same layers end polar.", "barrier_meV_per_formula_unit": {"r²SCAN+rVV10": 46.4, "HSE06": 44.1}, "polarisation_uC_per_cm2": {"r²SCAN+rVV10": 40.7, "r²SCAN": 38.5, "PBEsol": 41.3, "LDA": 44.3}, "reversed_state's_energy_meV_per_formula_unit": {"r²SCAN+rVV10": -0.1, "r²SCAN": -1.2, "PBEsol": -0.6, "LDA": 0.3}, "no_field": "In r²SCAN+rVV10, r²SCAN, PBEsol and LDA the band takes another way, or is too irregular for one.", "r²SCAN+rVV10": {"tetragonal_minimum": "a distorted one, in which only 18% of the Hf and Zr that could have eight bonds keep them", "note": "A structure on the way lies below both polar states, so they're only metastable against it.", "anions'_mean_travel_against_the_cations_A": 0.473, "effective_charge_of_an_anion_over_that_travel_e": -1.88, "images": {"charge_switched_uC_per_cm2": [0.0, 7.1, 15.9, 26.3, 30.2, 33.0, 35.5, 37.9, 40.4, 43.3, 43.6, 44.2, 44.5, 46.1, 53.5, 59.4, 63.7, 69.1, 73.8, 78.1, 81.4], "energy_meV_per_formula_unit": [0.0, 12.8, 38.2, 46.4, 41.5, 28.8, 21.4, 24.8, 30.8, 35.4, 34.9, 30.8, 23.4, -4.6, 27.7, 32.1, 30.6, 24.7, 16.1, 5.7, -0.1], "largest_force_left_eV_per_A": 0.06}}, "top": {"r²SCAN+rVV10": {"a_b_c_A": [5.308, 5.124, 5.014], "angles_deg": [90.0, 91.6, 90.0], "volume_per_cation_site_A3": 34.08, "by_element": {"Mg": {"coordination": 5.0, "bond_A": 2.102, "bader_charge_e": 1.77}, "Hf": {"coordination": 6.1, "bond_A": 2.121, "bader_charge_e": 2.73}, "O": {"coordination": 3.1, "bond_A": 2.121, "bader_charge_e": -1.38}}, "mean_anion_shifts_from_fluorite_A": {"tetragonal_along_a": 0.311, "polar_along_c": 0.075, "antipolar_along_c": 0.086}, "mean_stress_in_the_plane_GPa": 6.9}, "gap_eV": {"r²SCAN+rVV10": 4.63, "HSE06": 5.78}}}, "with the layers changing roles": {"motion": "The spacer layers turn polar as the polar ones turn into spacers. Halfway is the Pbcn structure, or the tetragonal one where the antipolar shift vanishes.", "barrier_meV_per_formula_unit": {"r²SCAN+rVV10": 34.4, "r²SCAN": 27.8, "PBEsol": 32.6, "LDA": 42.4, "HSE06": 32.2}, "polarisation_uC_per_cm2": {"r²SCAN+rVV10": 41.5, "r²SCAN": 38.9, "PBEsol": 41.6, "LDA": 44.9}, "steepest_slope_as_a_field_there_and_back_MV_per_cm": {"r²SCAN+rVV10": [26.9, 19.1], "r²SCAN": [28.8, 20.4], "PBEsol": [29.0, 20.2], "LDA": [30.8, 20.5]}, "reversed_state's_energy_meV_per_formula_unit": {"r²SCAN+rVV10": 23.3, "r²SCAN": 21.6, "PBEsol": 24.0, "LDA": 28.3}, "antipolar_shift_near_halfway_A": {"r²SCAN+rVV10": 0.26, "r²SCAN": 0.26, "PBEsol": 0.26, "LDA": 0.26}, "r²SCAN+rVV10": {"note": "A structure on the way lies below both polar states, so they're only metastable against it.", "anions'_mean_travel_against_the_cations_A": 0.481, "effective_charge_of_an_anion_over_that_travel_e": -1.89, "images": {"charge_switched_uC_per_cm2": [0.0, 4.5, 9.9, 15.5, 19.8, 27.6, 34.5, 39.5, 43.9, 47.1, 52.8, 62.5, 67.8, 73.8, 78.3, 82.9], "energy_meV_per_formula_unit": [0.0, 9.9, 22.3, 20.7, 10.8, 10.2, -1.0, -20.7, -24.1, -6.0, 19.2, 33.1, 31.5, 34.5, 29.1, 23.3], "largest_force_left_eV_per_A": 0.08}}, "top": {"r²SCAN+rVV10": {"a_b_c_A": [5.308, 5.124, 5.021], "angles_deg": [90.2, 87.9, 90.0], "volume_per_cation_site_A3": 34.12, "by_element": {"Mg": {"coordination": 4.9, "bond_A": 2.067, "bader_charge_e": 1.77}, "Hf": {"coordination": 6.2, "bond_A": 2.116, "bader_charge_e": 2.72}, "O": {"coordination": 3.2, "bond_A": 2.118, "bader_charge_e": -1.37}}, "mean_anion_shifts_from_fluorite_A": {"tetragonal_along_a": 0.384, "polar_along_c": -0.195, "antipolar_along_c": 0.274}, "mean_stress_in_the_plane_GPa": 4.6}, "gap_eV": {"r²SCAN+rVV10": 4.18, "HSE06": 5.27}}}, "across the cation planes": {"motion": "The threefold oxygens go on through a plane of cations, by the Pbcm structure. That moves charge the opposite way to the other two routes.", "barrier_meV_per_formula_unit": {"r²SCAN+rVV10": 166.2, "r²SCAN": 178.1, "PBEsol": 161.2, "LDA": 155.0, "HSE06": 190.4}, "polarisation_uC_per_cm2": {"r²SCAN+rVV10": 70.5, "r²SCAN": 71.8, "PBEsol": 70.0, "LDA": 69.1}, "steepest_slope_as_a_field_there_and_back_MV_per_cm": {"r²SCAN+rVV10": [27.5, 13.9], "r²SCAN": [29.2, 15.2], "PBEsol": [30.3, 14.2], "LDA": [28.3, 13.4]}, "reversed_state's_energy_meV_per_formula_unit": {"r²SCAN+rVV10": 18.6, "r²SCAN": 18.4, "PBEsol": 17.4, "LDA": 19.0}, "r²SCAN+rVV10": {"anions'_mean_travel_against_the_cations_A": 0.753, "effective_charge_of_an_anion_over_that_travel_e": -2.05, "images": {"charge_switched_uC_per_cm2": [0.0, 14.7, 25.5, 42.2, 63.1, 88.0, 108.5, 124.3, 134.3, 141.1], "energy_meV_per_formula_unit": [0.0, 19.7, 62.7, 108.9, 147.9, 166.4, 144.8, 99.7, 55.8, 28.3, 18.6], "largest_force_left_eV_per_A": 0.07}}, "top": {"r²SCAN+rVV10": {"a_b_c_A": [5.308, 5.124, 4.897], "angles_deg": [87.1, 90.1, 90.0], "volume_per_cation_site_A3": 33.25, "by_element": {"Mg": {"coordination": 5.3, "bond_A": 2.084, "bader_charge_e": 1.77}, "Hf": {"coordination": 6.4, "bond_A": 2.138, "bader_charge_e": 2.72}, "O": {"coordination": 3.2, "bond_A": 2.128, "bader_charge_e": -1.37}}, "mean_anion_shifts_from_fluorite_A": {"tetragonal_along_a": 0.325, "polar_along_c": 0.557, "antipolar_along_c": 0.555}, "mean_stress_in_the_plane_GPa": 8.8}, "gap_eV": {"r²SCAN+rVV10": 3.74, "HSE06": 4.86}}}}, "easiest_uniform_route": {"r²SCAN+rVV10": "with the layers changing roles", "r²SCAN": "with the layers changing roles", "PBEsol": "with the layers changing roles", "LDA": "with the layers changing roles", "HSE06": "with the layers changing roles"}, "lowest_free_path_found": {"search": "PET-MAD relaxed 14 paths, towards 3 reversed states. The one that was kept, by its r²SCAN+rVV10 top, began as the route by the tetragonal structure, taken as a moving front. It has 5 high summits in PET-MAD, of which r²SCAN+rVV10 refined 1.", "barrier_meV_per_formula_unit": {"r²SCAN+rVV10": 25.0, "r²SCAN": 21.4, "PBEsol": 21.8, "LDA": 26.1, "HSE06": 20.6}, "PET-MAD": {"deepest_well_on_the_way_under_both_polar_states_meV_per_formula_unit": 21}, "r²SCAN+rVV10": {"barrier_eV_per_cell": 0.8, "barrier_over_the_lowest_uniform_one": 0.73, "rows_of_oxygen_at_the_top": {"under a fifth of the way": 0, "on their way": 7, "over four fifths of the way": 1}}, "top": {"r²SCAN+rVV10": {"a_b_c_A": [5.308, 5.124, 5.025], "angles_deg": [90.9, 92.5, 90.0], "volume_per_cation_site_A3": 34.13, "by_element": {"Mg": {"coordination": 4.3, "bond_A": 2.066, "bader_charge_e": 1.77}, "Hf": {"coordination": 6.3, "bond_A": 2.125, "bader_charge_e": 2.73}, "O": {"coordination": 3.2, "bond_A": 2.127, "bader_charge_e": -1.38}}, "mean_anion_shifts_from_fluorite_A": {"tetragonal_along_a": 0.308, "polar_along_c": 0.041, "antipolar_along_c": -0.107}, "mean_stress_in_the_plane_GPa": 6.5}, "gap_eV": {"r²SCAN+rVV10": 4.71, "HSE06": 5.84}}}, "changes": {"from": "HfO2 with Mg on 6.25% of the cation sites and compensating vacancies on 3.12% of the O sites, as a (001) film at 0% biaxial strain", "the barrier to uniform reversal by the tetragonal structure, in meV per formula unit": {"r²SCAN+rVV10": -4.0, "HSE06": -2.9, "methods_agree_on_the_sign": "too close to tell"}, "the barrier to uniform reversal with the layers changing roles, in meV per formula unit": "Not compared, as the two cases' bands pass by different structures halfway.", "the barrier to uniform reversal across the cation planes, in meV per formula unit": {"r²SCAN+rVV10": -4.9, "PBEsol": -7.1, "LDA": -12.7, "HSE06": -3.0, "methods_agree_on_the_sign": "too close to tell"}, "the barrier on the lowest free path found, in meV per formula unit": {"r²SCAN+rVV10": -16.5, "r²SCAN": -20.6, "PBEsol": -16.9, "LDA": -7.4, "HSE06": -18.5, "methods_agree_on_the_sign": "yes"}, "the polarisation that reverses by the tetragonal structure, in μC/cm²": {"r²SCAN+rVV10": -5.8, "r²SCAN": -6.8, "PBEsol": -5.7, "LDA": -4.5, "methods_agree_on_the_sign": "yes"}, "the polarisation that reverses across the cation planes, in μC/cm²": {"r²SCAN+rVV10": 1.1, "r²SCAN": 1.8, "PBEsol": 1.1, "LDA": -0.1, "methods_agree_on_the_sign": "too close to tell"}}, "r²SCAN+rVV10_structure_at_the_top_with_the_layers_changing_roles": {"cell_A": [[10.616, 0.0, 0.0], [0.0, 10.248, 0.0], [0.367, -0.035, 10.036]], "fractional_positions": {"Mg": "0.0270 0.0206 0.0163; 0.2252 0.5081 0.2672", "Hf": "0.0147 0.9994 0.5346; 0.9856 0.2429 0.2649; 0.9806 0.2644 0.7872; 0.0154 0.4929 0.0429; 0.0277 0.4817 0.5201; 0.9690 0.7501 0.2931; 0.0007 0.7265 0.7480; 0.2380 0.0029 0.2831; 0.2278 0.0037 0.7728; 0.2621 0.2591 0.0431; 0.2727 0.2662 0.5278; 0.2292 0.4834 0.7860; 0.2760 0.7514 0.0141; 0.2627 0.7570 0.5235; 0.5259 0.9900 0.0226; 0.5095 0.9921 0.5342; 0.4865 0.2444 0.2691; 0.4807 0.2600 0.7825; 0.5084 0.4856 0.0403; 0.5218 0.4878 0.5274; 0.4709 0.7512 0.2803; 0.4867 0.7381 0.7603; 0.7309 0.9925 0.2817; 0.7372 0.0190 0.7644; 0.7638 0.2626 0.0394; 0.7726 0.2650 0.5288; 0.7351 0.5074 0.2731; 0.7338 0.4964 0.7896; 0.7629 0.7551 0.0378; 0.7590 0.7680 0.5450", "O": "0.1697 0.0941 0.1185; 0.0681 0.0965 0.3634; 0.1829 0.0925 0.5945; 0.0610 0.0926 0.8353; 0.1128 0.3613 0.1611; 0.1702 0.3827 0.4167; 0.1164 0.3545 0.6613; 0.1318 0.3510 0.9139; 0.1664 0.6137 0.0985; 0.0581 0.5951 0.3552; 0.1618 0.6093 0.6257; 0.0660 0.5823 0.8605; 0.1302 0.8554 0.3774; 0.1130 0.8612 0.6455; 0.1427 0.8682 0.9215; 0.4223 0.1437 0.1039; 0.3197 0.1564 0.3567; 0.4272 0.1521 0.6181; 0.3141 0.1526 0.8631; 0.3648 0.3848 0.1636; 0.4257 0.3592 0.4212; 0.3647 0.3966 0.6598; 0.3805 0.3900 0.9117; 0.4250 0.6498 0.1097; 0.3157 0.6549 0.3606; 0.4216 0.6522 0.5947; 0.3213 0.6467 0.8471; 0.3416 0.8830 0.1541; 0.3828 0.8955 0.4057; 0.3593 0.8857 0.6578; 0.4235 0.8667 0.9066; 0.6715 0.1014 0.1178; 0.5654 0.0900 0.3596; 0.6758 0.0983 0.5936; 0.5678 0.0989 0.8532; 0.6145 0.3614 0.1637; 0.6689 0.3833 0.4148; 0.6160 0.3604 0.6610; 0.6328 0.3608 0.9113; 0.6730 0.5933 0.1028; 0.5651 0.5949 0.3530; 0.6675 0.6088 0.6254; 0.5712 0.5981 0.8677; 0.6069 0.8544 0.1533; 0.6354 0.8577 0.4103; 0.6122 0.8677 0.6637; 0.6937 0.8963 0.9181; 0.9227 0.1615 0.0969; 0.8166 0.1511 0.3545; 0.9196 0.1498 0.6184; 0.8150 0.1660 0.8616; 0.8625 0.3920 0.1643; 0.9153 0.3665 0.4122; 0.8645 0.3950 0.6602; 0.8812 0.4010 0.9135; 0.9153 0.6485 0.1223; 0.8095 0.6617 0.3682; 0.9210 0.6488 0.5943; 0.8292 0.6694 0.8597; 0.8680 0.8869 0.1554; 0.8824 0.8926 0.4232; 0.8686 0.8844 0.6864"}}, "notes_on_the_results": {"doubts": ["On the route across the cation planes, in r²SCAN and PBEsol, an atom ends on another site than its own, as when it fills a vacancy. That hop is part of the route's energies and of the charge that it moves."]}, "run_times": ["tighter r²SCAN+rVV10 relaxations of the phases in our DFT code, 6 runs (94 atoms): 53 to 87 s each on 8 vCPUs (AMD EPYC, AMD EPYC 9755).", "one route's r²SCAN+rVV10 relaxations and elastic bands in our DFT code, with starts and steps from PET-MAD, 4 runs (94 atoms): 1,158 to 2,594 s each on 8 vCPUs (AMD EPYC 9755).", "a search for paths with PET-MAD, and its r²SCAN+rVV10 saddles in our DFT code, 2 runs (94 atoms): 1,841 to 2,151 s each on 16 vCPUs (AMD EPYC 9755, Intel Xeon 6975P-C).", "r²SCAN+rVV10 single points in our DFT code, with a search for lower electronic states and Bader charges (94 atoms): 2,777 s on 8 vCPUs (AMD EPYC 9755).", "the phases, bands and saddle relaxed again in r²SCAN, in our DFT code, with steps from PET-MAD (94 atoms): 3,034 s on 8 vCPUs (AMD EPYC 9755).", "tighter r²SCAN relaxations of the phases in our DFT code (94 atoms): 219 s on 8 vCPUs (AMD EPYC 9755).", "r²SCAN single points in our DFT code, with a search for lower electronic states (94 atoms): 802 s on 8 vCPUs (AMD EPYC 9755).", "the phases, bands and saddle relaxed again in PBEsol, in our DFT code, with steps from PET-MAD (94 atoms): 2,512 s on 8 vCPUs (AMD EPYC 9755).", "tighter PBEsol relaxations of the phases in our DFT code (94 atoms): 222 s on 8 vCPUs (AMD EPYC 9755).", "PBEsol single points in our DFT code, with a search for lower electronic states (94 atoms): 211 s on 8 vCPUs (AMD EPYC 9755).", "the phases, bands and saddle relaxed again in LDA, in our DFT code, with steps from PET-MAD (94 atoms): 2,486 s on 8 vCPUs (AMD EPYC 9755).", "tighter LDA relaxations of the phases in our DFT code (94 atoms): 334 s on 8 vCPUs (AMD EPYC 9755).", "LDA single points in our DFT code, with a search for lower electronic states (94 atoms): 376 s on 8 vCPUs (AMD EPYC 9755).", "HSE06 single points in our DFT code, with a search for lower electronic states (94 atoms): 79 s on one H100.", "r²SCAN+rVV10 single points in our DFT code, with a search for lower electronic states and Berry phases (94 atoms): 3,735 s on 8 vCPUs (AMD EPYC 9755).", "r²SCAN single points in our DFT code, with a search for lower electronic states and Berry phases (94 atoms): 3,439 s on 8 vCPUs (AMD EPYC 9755).", "PBEsol single points in our DFT code, with a search for lower electronic states and Berry phases (94 atoms): 1,005 s on 8 vCPUs (AMD EPYC 9755).", "LDA single points in our DFT code, with a search for lower electronic states and Berry phases (94 atoms): 899 s on 8 vCPUs (AMD EPYC 9755)."]}